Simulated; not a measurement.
{"material": "Fe(110) on TaN-ended TaN(0001) (ε-TaN structure)", "family": "metal films on conducting carbides and nitrides", "design": {"metal": "Fe(110)", "substrate": "epsilon-TaN(0001):TaN"}, "interface": "Fe(110) on TaN-ended TaN(0001) (ε-TaN structure)", "metal_structure": "bcc", "model": "A clean film on a clean face, at 0 K. It is strained to a common cell with at least six of its atoms to a layer, and never to a smaller one or a multiple of that, even where the two lattices match, so it usually meets the face at many different sites. The work of adhesion is the work to part them, or twice the metal's surface energy if that is less. The contact angle follows from it by the Young–Dupré equation.", "method": "r²SCAN+rVV10 with PAW at 450 eV, in the DFT code. The learned potential PET-MAD searched for the face's reconstruction and the film's placing, and DFT relaxed the lowest that it found, with the ceramic's lower half held and the film's outer layers rigid. There is no dipole correction. Each material's crystal and surface energy, and an insulator's band edges, were calculated once beforehand, and aren't among this design's timed runs.", "check_against_measurements": {"summary": "The work of adhesion was compared with published wetting, mostly read at second hand (Samsonov 1980, Xiao 1996, Nicholas 1998, Frage 2002, and others). Nearly all is of liquid drops, whose works were divided by 0.78, the median ratio of the liquids' measured tensions to the calculated surface energies. Only six pairs on these crystals were scored, too few for a verdict. Changes between Ag, Cu, Co and Ni on TiN were 0.89 J/m² off, against 1.68 for predicting none. The one change of substrate was 2.7 J/m² off, against a single doubtful angle for Co on ZrN, so the least change is supported only for a change of metal. On TiN and TiC, Ag, Cu, Co and Sn came out 0.5 to 1.2 J/m² too high. Pairs that reacted in the laboratory or were disputed were left out, though some are allowed here, such as Co on TiC. The angle was not scored, and the height is unchecked. Those six are all on the rock salt structure. Two that were found later, Cu on Mo₂C and Ag on Ti₂SnC, were missed by 0.1 and 0.2 J/m². The second was calculated to wet fully, so its value is just twice silver's surface energy. The other structures are unchecked, as are films of Sb, Bi and compounds.", "properties": {"work of adhesion": {"bar": "missed, with an error in a change of 1.30 J/m² where at most 0.45 was allowed, on 4 independent changes where 8 were needed", "least_change_taken_as_resolved": "1.5 J/m²"}}}, "warnings": ["This face's ending names its highest atoms, or an ionic crystal's highest cation, which needn't make up its whole outer plane.", "PET-MAD has no spin and distorts iron films, so this placing is little better than random. A defect left in the film can lower the work by about 0.25 J/m².", "The pair was screened for reactions by a potential with no spin, which can miss this metal's."], "caution": "Some of these results are doubtful; see the notes after them.", "work_of_adhesion_J_per_m2": 3.25, "work_to_part_J_per_m2": 3.25, "work_to_part_before_sides_relax_J_per_m2": 4.05, "work_to_part_by_PET_MAD_J_per_m2": 3.61, "given_back_as_sides_relax_J_per_m2": {"film": 0.3, "ceramic": 0.5}, "contact_angle_degrees": 82, "metal_surface_energy_J_per_m2": 2.84, "ceramic_surface_energy_mean_of_both_faces_J_per_m2": 3.96, "first_layer_above_highest_ceramic_atom_angstrom": 1.82, "first_layer_to_nearest_ceramic_atom": {"Fe–Ta": {"least_angstrom": 2.45, "mean_angstrom": 2.85, "film_atoms": 12, "film_atoms_near_the_least": 4, "near_means_within_angstrom": 0.35}, "Fe–N": {"least_angstrom": 1.93, "mean_angstrom": 2.21, "film_atoms": 12, "film_atoms_near_the_least": 9, "near_means_within_angstrom": 0.35}}, "in_the_top_angstrom_of_a_cell_of_the_bare_face": "1 Ta and 3 N", "area_angstrom2": 70.0, "film_principal_strains": [0.0495, -0.036], "angle_as_laid_between_film_shortest_in_plane_bond_and_face_shortest_repeat_degrees": 0.0, "k_mesh": [5, 2, 1], "crystals": ["TaN is indexed in P-62m, with a = 5.189 Å, c = 2.904 Å, as DFT relaxed it. It started from the Crystallography Open Database's entry 2106407, which PET-MAD relaxed first."], "structure_relaxed_by_PET_MAD": {"cell_angstrom": [[5.189, 0.0, 0.0], [-2.594, 13.481, 0.0], [0.0, 0.0, 25.718]], "elements": ["Ta", "Ta", "Ta", "N", "N", "N", "N", "N", "N", "N", "N", "N", "Ta", "Ta", "Ta", "Ta", "Ta", "Ta", "Ta", "Ta", "Ta", "N", "N", "N", "N", "N", "N", "N", "N", "N", "Ta", "Ta", "Ta", "Ta", "Ta", "Ta", "Ta", "Ta", "Ta", "N", "N", "N", "N", "N", "N", "N", "N", "N", "Ta", "Ta", "Ta", "Ta", "Ta", "Ta", "Fe", "Fe", "Fe", "Fe", "Fe", "Fe", "Fe", "Fe", "Fe", "Fe", "Fe", "Fe", "Fe", "Fe", "Fe", "Fe", "Fe", "Fe", "Fe", "Fe", "Fe", "Fe", "Fe", "Fe", "Fe", "Fe", "Fe", "Fe", "Fe", "Fe", "Fe", "Fe", "Fe", "Fe", "Fe", "Fe", "Fe", "Fe", "Fe", "Fe", "Fe", "Fe", "Fe", "Fe", "Fe", "Fe", "Fe", "Fe"], "positions_angstrom": [[0.035, 8.98, 12.655], [5.107, -0.062, 12.673], [2.592, 4.559, 12.731], [2.048, 8.984, 12.613], [1.915, -0.03, 12.673], [-0.59, 4.532, 12.656], [1.58, 6.283, 12.636], [-1.001, 10.688, 12.577], [4.189, 1.764, 12.782], [-0.997, 7.272, 12.588], [1.555, 11.667, 12.603], [1.619, 2.745, 12.814], [0.008, 5.99, 11.301], [2.592, 10.473, 11.275], [2.586, 1.496, 11.38], [2.597, 7.492, 11.286], [-0.019, 11.988, 11.306], [0.01, 3.002, 11.368], [0.004, 8.988, 9.746], [-0.013, 0.013, 9.78], [2.597, 4.48, 9.794], [2.023, 8.985, 9.788], [2.008, 0.018, 9.827], [-0.571, 4.481, 9.824], [1.591, 6.232, 9.799], [-1.009, 10.735, 9.791], [4.174, 1.761, 9.841], [-1.004, 7.24, 9.795], [1.578, 11.739, 9.796], [1.583, 2.737, 9.845], [-0.0, 5.992, 8.369], [2.594, 10.486, 8.369], [2.594, 1.498, 8.369], [2.594, 7.49, 8.369], [-0.0, 11.984, 8.369], [0.0, 2.996, 8.369], [-0.0, 8.988, 6.877], [-0.0, 0.001, 6.877], [2.594, 4.494, 6.877], [2.028, 8.988, 6.921], [2.028, 0.001, 6.921], [-0.566, 4.495, 6.921], [1.58, 6.251, 6.923], [-1.014, 10.745, 6.923], [4.174, 1.757, 6.923], [-1.015, 7.231, 6.92], [1.58, 11.725, 6.92], [1.58, 2.737, 6.92], [0.0, 5.993, 5.5], [2.595, 10.487, 5.5], [2.595, 1.499, 5.5], [2.592, 7.49, 5.5], [-0.002, 11.984, 5.5], [-0.002, 2.997, 5.5], [1.605, 13.577, 14.983], [4.308, 13.486, 14.604], [2.858, 15.688, 14.233], [2.344, 18.078, 14.548], [1.37, 20.526, 14.456], [0.062, 22.553, 14.454], [-1.005, 24.81, 14.434], [0.298, 15.65, 14.245], [-0.109, 17.997, 15.079], [3.9, 20.203, 14.487], [2.95, 22.56, 14.952], [1.627, 24.534, 14.424], [0.312, 12.077, 16.23], [3.081, 12.081, 16.245], [2.909, 14.553, 16.388], [1.599, 16.533, 16.228], [1.17, 19.083, 16.377], [-0.075, 21.136, 16.305], [-0.859, 23.521, 16.412], [5.31, 14.551, 16.409], [4.05, 16.562, 16.315], [3.545, 18.99, 16.424], [2.489, 21.047, 16.434], [1.494, 23.39, 16.438], [1.128, 13.676, 18.199], [3.723, 13.676, 18.199], [2.858, 15.923, 18.199], [1.993, 18.17, 18.199], [1.128, 20.417, 18.199], [0.264, 22.664, 18.199], [-0.601, 24.911, 18.199], [0.264, 15.923, 18.199], [-0.601, 18.17, 18.199], [3.723, 20.417, 18.199], [2.858, 22.664, 18.199], [1.993, 24.911, 18.199], [0.263, 12.553, 20.218], [2.858, 12.553, 20.218], [1.993, 14.8, 20.218], [1.128, 17.047, 20.218], [0.263, 19.294, 20.218], [-0.601, 21.54, 20.218], [-1.466, 23.787, 20.218], [4.588, 14.8, 20.218], [3.723, 17.047, 20.218], [2.858, 19.294, 20.218], [1.993, 21.54, 20.218], [1.128, 23.787, 20.218]]}, "structure_relaxed_by_DFT": {"cell_angstrom": [[5.189, 0.0, 0.0], [-2.594, 13.481, 0.0], [0.0, 0.0, 25.718]], "elements": ["Ta", "Ta", "Ta", "N", "N", "N", "N", "N", "N", "N", "N", "N", "Ta", "Ta", "Ta", "Ta", "Ta", "Ta", "Ta", "Ta", "Ta", "N", "N", "N", "N", "N", "N", "N", "N", "N", "Ta", "Ta", "Ta", "Ta", "Ta", "Ta", "Ta", "Ta", "Ta", "N", "N", "N", "N", "N", "N", "N", "N", "N", "Ta", "Ta", "Ta", "Ta", "Ta", "Ta", "Fe", "Fe", "Fe", "Fe", "Fe", "Fe", "Fe", "Fe", "Fe", "Fe", "Fe", "Fe", "Fe", "Fe", "Fe", "Fe", "Fe", "Fe", "Fe", "Fe", "Fe", "Fe", "Fe", "Fe", "Fe", "Fe", "Fe", "Fe", "Fe", "Fe", "Fe", "Fe", "Fe", "Fe", "Fe", "Fe", "Fe", "Fe", "Fe", "Fe", "Fe", "Fe", "Fe", "Fe", "Fe", "Fe", "Fe", "Fe"], "positions_angstrom": [[0.036, 8.963, 12.565], [5.201, -0.02, 12.491], [2.547, 4.547, 12.568], [2.034, 8.996, 12.607], [1.984, -0.02, 12.703], [-0.632, 4.492, 12.622], [1.55, 6.275, 12.584], [-0.96, 10.687, 12.619], [4.207, 1.7, 12.778], [-1.023, 7.257, 12.606], [1.612, 11.749, 12.64], [1.627, 2.76, 12.696], [-0.022, 5.987, 11.302], [2.613, 10.489, 11.314], [2.602, 1.489, 11.362], [2.589, 7.5, 11.292], [0.014, 11.989, 11.33], [0.003, 2.982, 11.354], [0.008, 8.989, 9.763], [0.006, 0.008, 9.756], [2.584, 4.486, 9.764], [2.039, 8.994, 9.799], [2.043, 0.005, 9.818], [-0.571, 4.48, 9.815], [1.571, 6.253, 9.797], [-1.007, 10.75, 9.808], [4.172, 1.765, 9.82], [-1.019, 7.226, 9.797], [1.584, 11.724, 9.801], [1.577, 2.724, 9.83], [0.0, 5.992, 8.369], [2.594, 10.486, 8.369], [2.594, 1.498, 8.369], [2.594, 7.49, 8.369], [0.0, 11.984, 8.369], [0.0, 2.996, 8.369], [-0.0, 8.988, 6.877], [-0.0, 0.001, 6.877], [2.594, 4.494, 6.877], [2.028, 8.988, 6.921], [2.028, 0.001, 6.921], [-0.566, 4.495, 6.921], [1.58, 6.251, 6.923], [-1.014, 10.745, 6.923], [4.174, 1.757, 6.923], [-1.015, 7.231, 6.92], [1.58, 11.725, 6.92], [1.58, 2.737, 6.92], [0.0, 5.993, 5.5], [2.595, 10.487, 5.5], [2.595, 1.499, 5.5], [2.592, 7.49, 5.5], [-0.002, 11.984, 5.5], [-0.002, 2.997, 5.5], [1.326, 13.733, 14.714], [3.985, 13.586, 14.699], [3.034, 15.888, 14.393], [2.138, 18.149, 14.533], [1.346, 20.46, 14.514], [0.201, 22.648, 14.436], [-0.53, 24.962, 14.536], [0.372, 15.911, 14.459], [-0.409, 18.134, 14.988], [3.949, 20.277, 14.443], [2.929, 22.538, 15.007], [2.093, 24.772, 14.434], [0.388, 12.497, 16.625], [2.999, 12.501, 16.645], [2.188, 14.767, 16.638], [1.276, 16.993, 16.63], [0.475, 19.289, 16.718], [-0.476, 21.496, 16.622], [-1.288, 23.779, 16.7], [4.773, 14.764, 16.637], [3.819, 16.948, 16.682], [3.027, 19.23, 16.637], [2.086, 21.43, 16.746], [1.261, 23.724, 16.598], [1.276, 13.62, 18.672], [3.871, 13.62, 18.672], [3.006, 15.866, 18.672], [2.141, 18.113, 18.672], [1.276, 20.36, 18.672], [0.411, 22.607, 18.672], [-0.454, 24.854, 18.672], [0.411, 15.866, 18.672], [-0.454, 18.113, 18.672], [3.871, 20.36, 18.672], [3.006, 22.607, 18.672], [2.141, 24.854, 18.672], [0.411, 12.496, 20.69], [3.006, 12.496, 20.69], [2.141, 14.743, 20.69], [1.276, 16.99, 20.69], [0.411, 19.237, 20.69], [-0.454, 21.484, 20.69], [-1.318, 23.731, 20.69], [4.736, 14.743, 20.69], [3.871, 16.99, 20.69], [3.006, 19.237, 20.69], [2.141, 21.484, 20.69], [1.276, 23.731, 20.69]]}, "notes_on_the_results": {"warnings": ["Some of the ceramic's atoms have moments in the joined cell, so its bare slab was relaxed with spin too, from those moments. That lowered it by 0.18 J/m², with moments that ended at up to 0.33 μB. The work to part allows for this, though only roughly, since the two cells' moments needn't be arranged alike. The ceramic's surface energy doesn't.", "The ceramic's top, from which the height is taken, is at its highest N, and 0.20 Å above the bare face's. Of the atoms in its outer 1 Å, 3 of 9 N have risen by 0.12 to 0.21 Å. The rest have kept their heights within 0.1 Å."]}, "run_times": ["search of a film's placings with PET-MAD (102 atoms): 118 s on 16 vCPUs (Intel Xeon).", "r²SCAN+rVV10 relaxation of a slab (102 atoms): 3,369 s on 60 vCPUs (AMD EPYC).", "r²SCAN+rVV10 relaxation of a slab, 5 runs (48 to 54 atoms): 58 to 453 s each on 16 vCPUs (AMD EPYC, Intel Xeon)."]}